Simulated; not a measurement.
{"formula": "TmTe", "space_group": "Fm-3m", "property": "the elastic constants, and the bulk, shear and Young's moduli", "method": {"name": "small strains, starting from the crystal as relaxed in r²SCAN+U (U = 5 eV on Tm)", "program": "our DFT code", "run_in": "r²SCAN+U", "as_run": ["Our DFT code strained the relaxed crystal, in r²SCAN+U."], "in_general": "The cell is strained slightly along each independent direction, its atoms are relaxed, and the elastic constants are read from the stresses, in the ground state's own method and magnetic order. The moduli are Hill's means for a dense polycrystal at 0 K. They say how a perfect crystal gives at first, and nothing of when it yields or breaks. Our DFT code, VASP or ABINIT gives the forces and stresses, and our own scripts fit the constants to them. Outside our DFT code they also relax the atoms, and they correct VASP's stress for its cutoff.", "caveats": ["Its ground states have the 4f electrons of Tm in the valence, without multiplets, so a moment is a spin moment alone. The real Tm²⁺ ion also has a larger orbital moment."]}, "notes": ["Our DFT code strained the relaxed crystal, in r²SCAN+U."], "values": {"bulk_modulus_in_GPa": 41, "shear_modulus_in_GPa": 29, "Young's_modulus_in_GPa": 70}, "structure": {"cell": {"a": 6.372}, "sites": [["Tm", "4a", 0, 0, 0], ["Te", "4b", 0.5, 0.5, 0.5]], "relaxed_in": "r²SCAN+U (U = 5 eV on Tm)", "starting_structure": "a measured one from the Crystallography Open Database"}, "notes_on_the_results": {"notes": ["Elastic constants in GPa (atoms relaxed under strains of about 1%): C₁₁ = 101, C₁₂ = 10.8, C₄₄ = 21.3.", "A polycrystal, by Hill's mean: bulk modulus 40.9 GPa, shear modulus 28.9 GPa, Young's modulus 70.2 GPa, Poisson's ratio 0.21."]}, "run_times": {"this_calculation": ["Our DFT code, r²SCAN+U relaxation in a fixed cell for the elastic constants, 3 runs (2 atoms, 18×18×18 k-mesh, spin-polarised, 1 step): 14 s to 2.4 min each on 16 vCPUs (Intel Xeon), summing to 4.9 min."]}}